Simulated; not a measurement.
{"formula": "GaAl4P5", "space_group": "Imm2", "property": "Pockels effect", "method": {"name": "r²SCAN perturbation theory for χ⁽²⁾, the Raman tensors, the Born charges and the vibrations at Γ, in a clamped cell at 0 K and at low optical frequency", "program": "The DFT code, with our own scripts for combining those by Veithen, Gonze and Ghosez's formula", "known_error": "In our tests on ten bulk crystals with gaps over 1.5 eV in r²SCAN, a main entry was typically 16% from the measured one and 0.6 to 1.3 times it, but three or four times off against films of AlN and GaN, and other entries were rougher."}, "notes": ["r is in Voigt's notation, with x, y and z along a, b and c. Symmetry gives the entries that aren't listed, and all change sign in the inverted crystal.", "Each largest value is over all polarisations of the light and directions of the field. The field's sense, which isn't given, is the one that makes r positive, and its parts' signs follow that.", "A field E changes the refractive index n by −n³rE/2.", "The remaining notes are on the crystal's structure and ground state.", "The gap in r²SCAN is typically 20 to 30% too narrow, by our tests."], "structure": {"cell": {"a": 3.872, "b": 19.351, "c": 5.47}, "sites": [["Ga", "2a", 0, 0, 0], ["Al", "4d", 0, 0.1998, 0.0001], ["Al", "4d", 0, 0.4002, 0], ["P", "2b", 0, 0.5, 0.7496], ["P", "4d", 0, 0.0998, 0.7497], ["P", "4d", 0, 0.3, 0.7501]], "relaxed_in": "r²SCAN", "starting_structure": "a guess, made by putting other elements into another crystal's structure, and relaxing or resizing it with learned potentials"}, "values": {"largest_r_pm_per_V": 1.07, "largest_n3r_pm_per_V": 22.9, "largest_n3r_over_the_permittivity_along_the_field_pm_per_V": 2.32, "of_the_largest_r": {"light_polarised": "at θ = 56° from z and φ = 0° from x", "field": "at θ = 52° from z and φ = 0° from x", "electrons_part_pm_per_V": 1.62, "ions_part_pm_per_V": -0.55, "clamped_permittivity_along_the_field": 9.87, "vibrations_that_give_most": [{"frequency_cm-1": 439, "part_pm_per_V": -0.28, "kinetic_energy": "53% on Al and 47% on P"}, {"frequency_cm-1": 346, "part_pm_per_V": -0.11, "kinetic_energy": "77% on P and 23% on Ga"}, {"frequency_cm-1": 436, "part_pm_per_V": -0.08, "kinetic_energy": "54% on Al and 46% on P"}]}, "r_pm_per_V": {"r13": -0.94, "r51": -0.9, "r42": 0.87, "r23": 0.87, "r33": -0.04}, "electrons_parts_pm_per_V": {"r13": -1.4, "r51": -1.4, "r42": 1.35, "r23": 1.35, "r33": -0.03}, "ions_parts_pm_per_V": {"r13": 0.45, "r51": 0.5, "r42": -0.49, "r23": -0.49, "r33": -0.01}, "refractive_indices_for_light_polarised": {"along a": 2.78, "along b": 2.775, "along c": 2.776}}, "ground_state": {"method": "r²SCAN", "program": "dft", "energy_above_hull_meV_per_atom": 2, "magnetic_order": "none"}, "notes_on_the_results": {"notes": ["The electrons' response keeps r²SCAN's own gap, which is about 1.9 eV on its k-mesh, though a mesh can miss the band edges. The cell is clamped, as above its acoustic resonances, so the part that a piezoelectric strain adds is left out.", "The product n³r is largest for about the same light and field as r.", "The ratio of n³r to the clamped permittivity along the field is largest for about the same light and field as r."]}, "run_times": {"this_property": ["r²SCAN DFPT Raman tensors and χ⁽²⁾ with their ground state (10 atoms, 64 k-points, 1,792-point k-mesh for the field's response in a reduced basis): 39 min on 32 vCPUs (AMD EPYC).", "r²SCAN DFPT Γ-point phonons, permittivity and Born charges with their ground state (10 atoms, 80 k-points, 320-point k-mesh for the field's response in a reduced basis): 7.6 min on 16 vCPUs (AMD EPYC).", "Together these used 23 vCPU-hours."]}}